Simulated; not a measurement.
{"property": "charge levels of a point defect", "host": "germanium", "formula": "Ge", "space_group": "Fd-3m", "defect": "B on a site of Ge", "symbol": "B_Ge", "method": "The defects' values and the gaps are calculated by DFT, and not measured. The main ones are the hybrid HSE06's, with r²SCAN's beside them where those were obtained. The program is the DFT code, a plane-wave PAW code, at 420 eV, with one mean-value k-point in each supercell. In every functional the cell is held at r²SCAN's lattice, and the host's sites and the distances between them are r²SCAN's. At each charge r²SCAN relaxed many starts in the small cell (sites, bonds made or broken, spins and random moves), and the best of those in the main cell. HSE06 then relaxed the best few at the charges that might be stable, with further starts where a carrier might settle on one atom. In the main cell the lowest states' energies add r²SCAN's change from that k-point to a 2×2×2 mesh. Charged cells have Kumagai and Oba's correction (Phys. Rev. B 89, 195205), by our own code, with the static permittivity. Band edges are the perfect crystal's in the same functional, a hybrid's from a coarse mesh plus r²SCAN's change to a fine one, and they aren't shifted to the measured gap. As a check of the size, r²SCAN's lowest structures were relaxed again in the large cell. There is no spin–orbit coupling, dispersion term or vibrational energy. Each run's spin is collinear and fixed. Open shells with no net spin were tried only on dangling bonds in a covalent crystal, or where some moments had turned over by themselves. Holes on separate anions were mostly tried only with parallel spins, so their net spin is undecided.", "known_error": "Against 60 measured levels of pairs, most of them in Si and none a deep one in an oxide, this method's HSE06 missed by 0.09 eV on average and by at most 0.42, so close levels or spins may be in the wrong order, and 14 of the 60 came out metastable or at or beyond a band's edge. Against 18 measured binding energies HSE06 missed by 0.21 eV on average and by at most 0.74, nearly always binding too strongly. Other functionals' values weren't checked against measurements. Levels in wide-gap oxides and nitrides are probably less sure, since they move with the share of exact exchange. The large cell moved about 95% of r²SCAN's levels and bindings by 0.09 eV or less, though it tends to move a layered host's further. Searching 61 defects again, with three times the random moves, found a lower state in HSE06 for 5 of them, by 0.2 to 0.5 eV, and at 7 of 183 stable charges.", "definitions": "Each charge has the lowest sites, shape and spin that were found for it, so a level may join states on unlike sites. Levels are thermodynamic. Stable charges, structures and unlabelled values are HSE06's. A level at or just beyond an edge is of a localised state, and may lie inside the real gap, above all where HSE06's is too narrow. Another functional's values are for the same charges, from its own valence band, and may lie outside its own gap. They're left out where no such state was obtained in it, or its lowest isn't counted. A state isn't counted if a carrier has over 30% of its weight spread on the far half of the atoms, so shallow, hydrogen-like levels are missing, and such a donor or acceptor shows as charged across the gap. Nor is one in which the host breaks down at an extreme charge, by joining its anions with more holes than the parts bring or by further atoms leaving their sites, though most that have a milder charge's shape do count, as do most pairs with v_O at +2. Such states weren't searched in full. A state's energy is its cell's less the perfect cell's, with its electrons exchanged at the valence band's top and no reservoir for its atoms. Its nearest atoms are in Å from its middle. An atom's moment is the spin in its share of the cell, which can be a neighbour's dangling bond's. A small v is a vacancy.", "notes_with_values_in_HSE06_unless_they_name_another_method": [], "band_gap_eV": {"HSE06": 0.75, "r2SCAN": 0.35}, "stable_charges_in_HSE06": [-1], "charge_transition_levels": [], "states": [{"method": "HSE06, with r²SCAN's change to the finer mesh in its energy", "charge": -1, "stable_for_fermi_levels_eV": [0.0, 0.75], "net_spin_μB": 0, "structure": "One B lies on a 4-fold site of Ge, with 4 Ge at 2.15 Å.", "energy_eV": {"HSE06": 4140.924}, "of_which_Kumagai_Oba_correction_eV": 0.105, "nearest_atoms": ["B 0.00 0.00 0.00", "Ge 1.23 1.23 1.25", "Ge -1.25 1.23 -1.23", "Ge 1.23 -1.25 -1.23", "Ge -1.24 -1.24 1.24"]}], "search": {"charges_tried": [-3, -2, -1, 0, 1], "r2SCAN_relaxations_in_the_small_cell": 167, "r2SCAN_relaxations_in_the_main_cell": 5, "HSE06_relaxations": 1}, "host_crystal": {"lattice": "relaxed in r²SCAN", "primitive_cell_Å": ["0.0000 2.8377 -2.8377", "-2.8373 -2.8377 0.0000", "0.0000 2.8377 2.8377"], "atoms_Å": ["Ge -2.1280 0.7094 -2.1283", "Ge -0.7093 2.1283 2.1283"], "static_permittivity_in_r2SCAN_xx_yy_zz": [17.6, 17.6, 17.6], "supercells": {"small": {"atoms": 64, "nearest_image_Å": 11.3}, "main": {"atoms": 216, "nearest_image_Å": 17.0, "matrix": [[3, 6, 3], [3, 0, 3], [3, 0, -3]], "k_point": [0.23, -0.23, -0.25]}, "large": {"atoms": 440, "nearest_image_Å": 23.7}}}, "run_times": ["search of many r²SCAN relaxations, four at a time, in the small cell, 5 runs (64 atoms): 393 to 1,385 s each on 16 vCPUs (AMD EPYC).", "r²SCAN relaxation, in the main cell: 79 s on 32 vCPUs (AMD EPYC).", "r²SCAN relaxation, in the main cell, 5 runs: 6 to 9 s each on one H100.", "HSE06 band edges, in the primitive cell (2 atoms): 10 s on 32 vCPUs (AMD EPYC).", "r²SCAN band edges, in the primitive cell, 2 runs (2 atoms): 6 to 20 s each on 32 vCPUs (AMD EPYC).", "HSE06 relaxation, in the main cell, 2 runs: 16 to 18 s each on one H100.", "r²SCAN single point, in the main cell on 2×2×2 k-points: 239 s on 32 vCPUs (AMD EPYC).", "r²SCAN single point, in the main cell on 2×2×2 k-points, 2 runs: 11 to 13 s each on one H100.", "r²SCAN single point, in the main cell: 5 s on one H100.", "r²SCAN relaxation, in the large cell, 2 runs: 14 to 16 s each on one H100."]}